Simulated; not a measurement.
{"defect": "a dangling bond on Si, backed by three O", "passivant": "SH", "place": "3.1 Å into the amorphous SiO₂ from interface 1, Si(001) under SiO₂", "stack": "SiO₂ on Si(001)", "series": ["one dangling bond's passivants (at H139, a dangling bond on Si, backed by three O) in a stack of SiO₂ on Si(001), by the passivant", "SH on the dangling bonds in a stack of SiO₂ on Si(001)"], "model": "The clean cell has 258 atoms and is 12.2 × 12.2 Å in the plane. It repeats 18 Å of Si and 12 Å of amorphous SiO₂, with no vacuum. In the plane the Si has r²SCAN's lattice constant (a = 5.444 Å). The film is one small, fully bonded network of about 2.3 g/cm³, which stands in for the glass. The channel's atoms with one, two and three bonds to O number 2, 6 and 2 at interface 1, and 4, 5 and 2 at interface 2. The cell is one of 48 networks that were annealed by switching bonds under a model of springs, with six H atoms on chosen sorts of site. The learned potential PET-MAD relaxed the lowest, and r²SCAN chose among eight for a low energy, a clean gap, a small field in the channel and a usual density. The cell was aged until 47 anneals and pushes with PET-MAD proposed nothing that r²SCAN put 0.01 eV lower. r²SCAN then relaxed its atoms and its period. A real interface has many local structures, and this is only one.", "method": "Plane-wave PAW DFT in our DFT code, with waves that fade out about a cutoff of 510 eV and end at 561, the one k-point (¼, ¼, ¼) and 0.01 eV of Gaussian smearing. The meta-GGA r²SCAN and the screened hybrid HSE06 each relaxed all the atoms, at a fixed lattice. The learned potential PET-MAD, which knows no charge, relaxed 12 starts of the bare defect and 46 with the passivant, and proposed their forms. Rough neutral single points, and then the relaxed states' orbitals, suggested which charges could be stable with the Fermi level between about -1.6 and 2.7 eV on HSE06's scale below. No charge past ±4 was tried, nor past ±2 in a cell that differs from the clean one only by an O atom or an added H. r²SCAN relaxed the likeliest forms, and any that were built by rule, with the charge +1, 0 or −1 when bare and 0 with the passivant. In each charge that the passivated one held, it also relaxed any new form among the lowest two that another learned potential found from those forms and 32 or more distortions. For the passivated defect that search had two rounds, whose starts and forms are counted together, repeats included. The second had more and other distortions, and handed up to twice as many forms to r²SCAN. HSE06 relaxed the lowest of them, and further starts. Each charge's lowest state was then solved again with a free spin and a search for lower electronic states. A charge counts only if it stays at the defect, and its periodic images are removed by this study's own solution of Komsa and Pasquarello's model for layered dielectrics. The single points are only of the charges that HSE06 holds. So small a cell can't show a shallow level. A layer's band edges are calculated apart, in the same functional on a k-mesh, and lined up by the potential at its inner atoms. They are the bulk material's, and lack a thin layer's confinement, though a monolayer's are those of the lone sheet. A crystal's have r²SCAN's shift from spin–orbit coupling, which nothing else has, and a glass's lie in the tails of its bands. No energy has vibrations or temperature.", "known_errors": "Against 10 measured activation energies of H₂'s reaction with dangling bonds and of the H's loss, with zero-point terms, HSE06 was 0.35 eV off on average (16% of their size). That missed our marks, but beat predicting no change between like cases. The others' mean misses were: HISS 0.36 eV (17%), r²SCAN 0.39 eV (18%). At the Si and Ge of a channel, its barriers counted from H₂ in the gas were on average 0.33 eV too low (21%), and its energies to free an H atom 0.48 eV too high (18%). Some of the measured barriers count from H₂ dissolved in the oxide, which could move that first error by 0.1 eV (6%) either way. Those are all in Si, SiGe, SiC or SiO₂, and no other material's, passivant's or step's energy was checked. r²SCAN's anharmonic X–H stretches were on average 2.6% from 12 measured ones, some of them on free surfaces. That failed our check, as it did no better between like cases than predicting no change. Against 10 measured levels of dangling bonds at Si and SiC under SiO₂, HSE06 was 0.58 eV off on average (28% of the gap). That failed our check, as it did no better between like cases than predicting no change. On Si its +1/0 levels were on average 0.31 eV too low (28%), and its 0/−1 levels 0.13 eV too high (12%). On SiC those of a C adatom over a second-layer C, which may not be the measured centre, were 2.01 eV too high (62%). Against 46 measured levels of main-group defects in bulk crystals, placed in the middle of such stacks' channels, HSE06 gave a value for 43, and was 0.13 eV off on average (7% of the gap). That missed our marks, but beat predicting no change between like cases. Against 24 measured levels of transition metals placed likewise, HSE06 was 0.18 eV off on average (13% of the gap). That passed our check. Against 9 measured levels in insulators, which are less surely assigned, HSE06 gave a value for 7, and was 0.54 eV off on average (8% of the insulator's calculated gap), mostly too low. That missed our marks, but beat predicting no change between like cases. Against 36 measured valence offsets at insulators, HSE06 was 0.73 eV off on average (36% of their size), mostly too low. That missed our marks, but beat predicting no change between like cases. HSE06's isotropic hyperfine couplings were a median of 22% from 9 measured ones. That missed our marks, but beat predicting no change between like cases. This stack's HSE06 barrier for holes from Si into amorphous SiO₂, as a mean over its interfaces, is 0.74 eV (17%) under the median of 4 laboratories' measurements. This stack's HSE06 barrier for electrons from the valence edge of Si into amorphous SiO₂, as a mean over its interfaces, is 0.49 eV (12%) under the median of 2 laboratories' measurements. A 4×4 k-mesh moved r²SCAN's formation energies of seven defects by up to 0.03 eV (about 1%) in a stack on Si that is 12 Å wide, and a Si vacancy's by 0.18 eV (about 5%) in one of 11 Å. The search for forms had one round unless the method says two, and it can miss a lower one, above all in a glass. After one round, a harder search put some charge over 0.1 eV lower in r²SCAN in 18 of 70 random defects, by 0.55 eV on average (19% of those formation energies) and up to 1.3. After two, a third round did so in 8 of 50 others, by 0.47 eV on average (23% of those formation energies) and up to 1.0. A state with fewer than two unpaired electrons had our DFT code's light search for lower electronic states, and its standard one lowered none of 180 such states. In 139 defects, VASP's r²SCAN levels on the same structures differed by 0.02 eV on average (0.8% of the first layer's HSE06 gap). In 73 cases drawn at random, a wider search from another seed found a passivated form over 0.1 eV lower in r²SCAN for 21, by up to 3.44 eV (74% of its binding energy). In 69 cases, VASP's r²SCAN binding energy on the same structures differed by 0.03 eV on average (0.5%).", "notes": ["The stack was built round an H atom at this site, so a larger passivant may have less room than one that was there as the insulator grew.", "In each charge the search preferred forms in which the passivant stays as a cap on that atom. One with other bonds can be lower.", "Bare: The defect may have further levels in its own layer's wider gap, since a charge whose orbital lies in the bands of Si can't be kept on it here.", "Bare: At a level outside the gap of Si, one of the two charges would in time give its carrier to those bands. It stays at the defect here, since this thin cell's gap is wider or its own atoms hold it.", "With the passivant: No other charge was run, as no form had an orbital at the defect that could take one in that range. This cell can't show a shallow level.", "With the passivant: The defect may have further levels in its own layer's wider gap, since a charge whose orbital lies in the bands of Si can't be kept on it here."], "conventions": "Edges, levels and orbitals count from each functional's own valence edge of Si, where that layer comes nearest to the bare defect. A built-in field makes that edge vary with depth, which moves any energy that changes the charge. A binding energy is what it takes to remove the passivant, and a reaction energy is negative where passivation gives energy off. A solid element has its r²SCAN structure, a dense k-mesh, and no spin unless it's Cr, Mn, Fe, Co or Ni. An energy at an edge or at mid-gap has the Fermi level there in Si, and each defect in its lowest held charge. Atoms keep their numbers in the clean stack, added ones follow those, and z runs across the layers. Each near atom is at its periodic image nearest the defect, so a bond may cross the cell's edge. An IAO charge is an atom's charge in our DFT code's intrinsic atomic orbitals.", "band_edges_eV": {"HSE06": {"Si": {"valence": 0.0, "conduction": 1.13}, "amorphous SiO₂": {"valence": -3.65, "conduction": 3.82}}, "HISS": {"Si": {"valence": 0.0, "conduction": 1.41}, "amorphous SiO₂": {"valence": -4.15, "conduction": 4.39}}, "TASK": {"Si": {"valence": 0.0, "conduction": 1.0}, "amorphous SiO₂": {"valence": -3.45, "conduction": 5.05}}, "r²SCAN": {"Si": {"valence": 0.0, "conduction": 0.76}, "amorphous SiO₂": {"valence": -3.07, "conduction": 3.3}}, "G₀W₀ from HSE06, in the bulk crystal, on HSE06's scale, with no like correction to the defect's levels": {"known_error": "G₀W₀'s edges aren't shown to be better than the hybrids'. It has no vertex terms or vibrations, its gap of Si is 1.41 eV, or 26% over the 1.12 measured at room temperature, and a start from r²SCAN made seven crystals' gaps 6 to 15% narrower.", "Si": {"valence": -0.55, "conduction": 0.86}}}, "binding_energy_eV": {"against a free SH radical": {"with both in charge 0": {"HSE06": 4.11, "HISS": 4.15, "r²SCAN": 4.19}, "at the valence edge": {"HSE06": 3.86, "HISS": 3.72, "r²SCAN": 4.19}, "at mid-gap": {"HSE06": 4.11, "HISS": 4.15, "r²SCAN": 4.19}, "at the conduction edge": {"HSE06": 4.11, "HISS": 4.15, "r²SCAN": 4.19}}}, "reaction_energy_at_mid-gap_eV": {"exchanging atoms with orthorhombic S₈ and H₂ molecules": {"HSE06": -2.77, "HISS": -2.91, "r²SCAN": -2.75}, "from H₂S, giving off 1/2 H₂": {"HSE06": -2.34, "HISS": -2.41, "r²SCAN": -2.47}}, "effect on the gap of Si": {"bare, it has a deep level in the gap; with the passivant, it is neutral across the gap": ["HSE06", "HISS"], "bare, it is neutral across the gap; with the passivant, it is neutral across the gap": ["r²SCAN"]}, "lowest_held_charges_as_the_Fermi_level_rises_through_that_gap": {"bare": {"HSE06": ["+1", "0"], "HISS": ["+1", "0"], "TASK": ["0"], "r²SCAN": ["0"]}, "passivated": {"HSE06": ["0"], "HISS": ["0"], "r²SCAN": ["0"]}}, "charge_transition_levels_eV": {"bare": {"+1/0": {"HSE06": 0.26, "HISS": 0.43, "TASK": -0.47, "r²SCAN": -0.15}, "0/−1": {"HSE06": 1.52, "HISS": 1.89, "TASK": 1.5, "r²SCAN": 1.3}}, "passivated": "No deep level was found."}, "agreement_of_the_functionals": {"spread_of_the_binding_energy_at_mid-gap": "0.08 eV, or 2% of HSE06's binding energy", "all_give_the_reaction_with_the_elements_one_sign": true, "all_give_one_effect_on_the_gap": false}, "bare_at_mid-gap_in_HSE06": [{"charge": "0", "net_spin_moment_mu_B": 1, "atoms": [{"atom": "Si138", "bonds_angstrom": {"O241": 1.62, "O177": 1.626, "O176": 1.65}, "bond_angles_degrees": [107.8, 108.0, 110.8], "iao_charge": 1.4, "iao_charge_in_the_clean_stack": 1.56}], "largest_move_of_a_host_atom_angstrom": {"within 5 Å": 0.02, "beyond": 0.01}, "hirshfeld_spins": {"Si138": 0.72}, "hyperfine_couplings_MHz": [{"atom": "Si138", "isotope": "Si-29", "isotropic": -1276.7, "principal_values": [-1395.9, -1217.4, -1216.9]}, {"atom": "O241", "isotope": "O-17", "isotropic": -103.3, "principal_values": [-119.1, -96.1, -94.8]}, {"atom": "O177", "isotope": "O-17", "isotropic": -98.4, "principal_values": [-112.1, -92.1, -91.0]}, {"atom": "O176", "isotope": "O-17", "isotropic": -78.4, "principal_values": [-100.7, -67.8, -66.8]}], "localised_orbitals": [{"eV": -0.97, "spin": "up", "filling": 1.0, "share_on_the_near_atoms": 0.77, "largest_shares": {"Si138": 0.51, "O176": 0.08}}], "included_correction_for_periodic_images_eV": 0.0}], "passivated_in_HSE06": [{"charge": "0", "net_spin_moment_mu_B": 0, "atoms": [{"atom": "S259", "bonds_angstrom": {"H260": 1.345, "Si138": 2.123}, "bond_angles_degrees": [90.7], "iao_charge": -0.3}, {"atom": "H260", "bonds_angstrom": {"S259": 1.345}, "iao_charge": 0.15}, {"atom": "Si138", "bonds_angstrom": {"O241": 1.606, "O177": 1.612, "O176": 1.63, "S259": 2.123}, "bond_angles_degrees": [107.8, 108.6, 109.3, 109.6, 110.5, 111.0], "iao_charge": 1.59, "iao_charge_in_the_clean_stack": 1.56}], "new_bonds_angstrom": {"Si138–S259": 2.12, "S259–H260": 1.35}, "largest_move_of_a_host_atom_angstrom": {"within 5 Å": 1.0, "beyond": 0.1}, "localised_orbitals": [{"eV": -2.44, "spin": "both", "filling": 1.0, "share_on_the_near_atoms": 0.36, "largest_shares": {"S259": 0.23}}], "included_correction_for_periodic_images_eV": 0.0, "near_atoms_angstrom": {"S259": [-0.52, -0.3, -0.58], "H260": [-0.94, -0.01, 0.67], "Si138": [1.45, 0.31, -0.09], "O177": [1.35, 1.46, 1.04], "H141": [-0.14, -2.39, 0.28], "O241": [2.26, -0.94, 0.53], "O176": [2.21, 0.9, -1.4], "O140": [-0.16, -3.23, 0.76], "O247": [-1.25, 3.09, -0.78], "O256": [-0.77, 1.91, -3.06], "Si157": [2.35, 2.24, 2.05], "O249": [-0.31, 0.91, 3.77], "O182": [0.31, -0.24, -3.89], "O207": [1.17, 3.27, -1.97], "Si167": [3.25, -1.85, 1.41], "Si148": [2.56, 2.4, -2.0], "O213": [-3.6, 1.95, -0.06], "O246": [-2.87, 1.32, 3.28], "O223": [-2.91, -1.94, 3.02], "O208": [3.86, 2.16, 1.47], "O232": [3.6, 3.13, -1.0]}}], "hydrogen's_vibrations_in_r²SCAN": {"charge": "0", "stretches_with_only_that_bond's_atoms_moving_per_cm": [{"bond": "S259–H260", "length_angstrom": 1.348, "with_H": {"harmonic": 2655, "anharmonic_fundamental": 2565}, "with_D": {"harmonic": 1907, "anharmonic_fundamental": 1860}}]}, "higher_forms_with_the_passivant": {"charge 0": {"r²SCAN": [{"eV_higher": 0.21, "net_spin_moment_mu_B": 0, "new_bonds_angstrom": {"Si138–S259": 2.1, "S259–H260": 1.35}}]}}, "run_times": ["r²SCAN relaxation in our DFT code, 10 runs (257 to 259 atoms): 66 to 279 s each on 16 vCPUs (AMD EPYC, AMD EPYC 9755).", "search of the defect's forms with the learned potential PET-MAD, 3 runs (257 to 259 atoms): 223 to 369 s each on 16 vCPUs (AMD EPYC, Intel Xeon).", "r²SCAN single point with a search for lower states in our DFT code, 5 runs (257 to 259 atoms): 104 to 196 s each on 16 vCPUs (AMD EPYC, Intel Xeon).", "r²SCAN rough single points on the proposed forms in our DFT code, 4 runs (257 to 259 atoms): 17 to 86 s each on 16 vCPUs (AMD EPYC, AMD EPYC 9755, Intel Xeon).", "HSE06 relaxation in our DFT code (258 atoms): 20 s on one H100.", "HSE06 single point with a search for lower states in our DFT code, 4 runs (257 to 258 atoms): 34 to 40 s each on one H200.", "HSE06 relaxation in our DFT code, 3 runs (257 atoms): 20 to 23 s each on one H200.", "HISS single point with a search for lower states in our DFT code, 4 runs (257 to 258 atoms): 52 to 60 s each on one H200.", "TASK single point with a search for lower states in our DFT code, 2 runs (257 atoms): 14 to 22 s each on one H200.", "TASK single point with a search for lower states in our DFT code, 2 runs (257 to 258 atoms): 103 to 149 s each on 16 vCPUs (AMD EPYC).", "relaxations with a learned potential, and not DFT, 2 runs (259 atoms): 9 to 18 s each on one shared H100.", "HSE06 relaxation in our DFT code (259 atoms): 524 s on 16 vCPUs (Intel Xeon).", "HSE06 single point with a search for lower states in our DFT code (259 atoms): 766 s on 32 vCPUs (Intel Xeon).", "HISS single point with a search for lower states in our DFT code (259 atoms): 1,215 s on 32 vCPUs (Intel Xeon).", "r²SCAN displacements of hydrogen in our DFT code (259 atoms): 377 s on 16 vCPUs (Intel Xeon)."]}